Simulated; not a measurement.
{"series": "on several surfaces: AsCl₃ binds at X–H and loses Cl as HCl", "what_changes": "the surface", "about": "These values are gathered from the members' own records, and the series may have further members that aren't given here. A pair of members is compared in the methods that have both. The methods disagree on it if two put it in opposite orders, each by more than any stated margin, and it's otherwise too close to tell if one is within that margin. Signs are counted likewise. A percentage is null where the mean size is within the margin. Agreement between methods doesn't show that they're right.", "quantities": [{"quantity": "the barrier from the lowest earlier minimum on the surface to the saddle, in eV", "methods_and_checks": [{"for": ["Si(100)-(2×1), with one H on each dimer atom"], "about": "Plane-wave PAW DFT on slabs in VASP 6.6.1, with no zero-point terms. A learned potential proposed the structures, r²SCAN+rVV10 converged them, and any other method is a single point on those. This sort of step hasn't been checked against measurements. Where 17 of our saddles' energies from the gas were set against experiments, mostly for small molecules on silicon and metals, r²SCAN+rVV10 was off by 0.38 eV on average (70% of their mean size), and too low in 16. On the same structures the error was 0.30 eV (55%) in rev-vdW-DF2, 0.28 eV (51%) in RPBE. These checks, and any counts of repeated searches, are from calculations in our DFT code, another code. On our DFT code's structures for 81 cases, VASP's barriers and energies differed from that code's by a mean 0.016 eV in r²SCAN+rVV10 (1.4% of their mean size), by 0.009 eV or less in HSE06-D3(BJ) and RPBE (under 1%), and by 0.031 eV in rev-vdW-DF2 (3%). In the 38 quickest of 64 cases that were repeated whole, r²SCAN+rVV10's values differed by a median 0.013 eV (1%). But three of those searches ended with another path or site, and had values up to fourfold, or 1.5 eV, apart. RPBE has no dispersion term, so can put a state that dispersion binds, as it does a large adsorbed molecule, far too high. The methods' agreement is therefore also counted without it. A value “on a cluster” is a hybrid's on the slab, corrected to the named method on a cluster that is cut from it, and so isn't independent of that hybrid's."}, {"for": ["hydroxylated monoclinic HfO₂(-111), with 2.3 terminal OH and 2.3 bridging OH per nm²", "hydroxylated α-Al₂O₃(0001), with 15.3 bridging OH per nm²"], "about": "Plane-wave PAW DFT on slabs in VASP 6.6.1, with no zero-point terms. A learned potential proposed the structures, r²SCAN+rVV10 converged them, and any other method is a single point on those. This sort of step missed our check against measurements. Against 4 measured apparent activation energies, of silanes with silica's OH and of water with Al–CH₃, with zero-point terms added, r²SCAN+rVV10 was off by 0.27 eV on average (31% of their mean size), and too low in 2. On the same structures the error was 0.26 eV (30%) in HSE06-D3(BJ), 0.28 eV (33%) in rev-vdW-DF2, 0.48 eV (56%) in RPBE. Of 5 differences over 0.3 eV between those cases, r²SCAN+rVV10 had the right sign in 3, and was off by 0.45 eV (55%) on average. One reference was measured in supercritical CO₂, and one is our slope through two measured rates. No barrier of a metal precursor, or on a nitride, was checked. As a rough test of energies, one molecule's ligand exchanges in r²SCAN+rVV10 released this share of a whole cycle's measured heat, which includes the film's condensation: 72% for Al₂O₃. These checks, and any counts of repeated searches, are from calculations in our DFT code, another code. On our DFT code's structures for 81 cases, VASP's barriers and energies differed from that code's by a mean 0.016 eV in r²SCAN+rVV10 (1.4% of their mean size), by 0.009 eV or less in HSE06-D3(BJ) and RPBE (under 1%), and by 0.031 eV in rev-vdW-DF2 (3%). In the 38 quickest of 64 cases that were repeated whole, r²SCAN+rVV10's values differed by a median 0.013 eV (1%). But three of those searches ended with another path or site, and had values up to fourfold, or 1.5 eV, apart. RPBE has no dispersion term, so can put a state that dispersion binds, as it does a large adsorbed molecule, far too high. The methods' agreement is therefore also counted without it."}, {"for": ["α-cristobalite SiO₂(101) with 4.9 single silanols per nm²", "β-Si₃N₄(0001) with 6.0 NH₂ and 6.0 NH per nm²"], "about": "Plane-wave PAW DFT on slabs in VASP 6.6.1, with no zero-point terms. A learned potential proposed the structures, r²SCAN+rVV10 converged them, and any other method is a single point on those. This sort of step missed our check against measurements. Against 4 measured apparent activation energies, of silanes with silica's OH and of water with Al–CH₃, with zero-point terms added, r²SCAN+rVV10 was off by 0.27 eV on average (31% of their mean size), and too low in 2. On the same structures the error was 0.26 eV (30%) in HSE06-D3(BJ), 0.28 eV (33%) in rev-vdW-DF2, 0.48 eV (56%) in RPBE. Of 5 differences over 0.3 eV between those cases, r²SCAN+rVV10 had the right sign in 3, and was off by 0.45 eV (55%) on average. One reference was measured in supercritical CO₂, and one is our slope through two measured rates. No barrier of a metal precursor, or on a nitride, was checked. As a rough test of energies, one molecule's ligand exchanges in r²SCAN+rVV10 released this share of a whole cycle's measured heat, which includes the film's condensation: 72% for Al₂O₃. These checks, and any counts of repeated searches, are from calculations in our DFT code, another code. On our DFT code's structures for 81 cases, VASP's barriers and energies differed from that code's by a mean 0.016 eV in r²SCAN+rVV10 (1.4% of their mean size), by 0.009 eV or less in HSE06-D3(BJ) and RPBE (under 1%), and by 0.031 eV in rev-vdW-DF2 (3%). In the 38 quickest of 64 cases that were repeated whole, r²SCAN+rVV10's values differed by a median 0.013 eV (1%). But three of those searches ended with another path or site, and had values up to fourfold, or 1.5 eV, apart. RPBE has no dispersion term, so can put a state that dispersion binds, as it does a large adsorbed molecule, far too high. The methods' agreement is therefore also counted without it. A value “on a cluster” is a hybrid's on the slab, corrected to the named method on a cluster that is cut from it, and so isn't independent of that hybrid's."}], "members": [{"member": "Si(100)-(2×1), with one H on each dimer atom", "note": "Its value was withheld."}, {"member": "hydroxylated monoclinic HfO₂(-111), with 2.3 terminal OH and 2.3 bridging OH per nm²", "note": "Its own record lists a doubt. In its adsorbed state a bond of the gas is already over 20% longer.", "r²SCAN+rVV10": 0.49, "HSE06-D3(BJ)": 0.51, "rev-vdW-DF2": 0.44, "RPBE": 0.47}, {"member": "hydroxylated α-Al₂O₃(0001), with 15.3 bridging OH per nm²", "note": "Its value was withheld."}, {"member": "α-cristobalite SiO₂(101) with 4.9 single silanols per nm²", "r²SCAN+rVV10": 0.87, "CCSD(T) on a cluster": 1.09, "HSE06-D3(BJ)": 0.96, "rev-vdW-DF2": 0.83, "RPBE": 0.99, "ωB97M-V on a cluster": 0.99}, {"member": "β-Si₃N₄(0001) with 6.0 NH₂ and 6.0 NH per nm²", "note": "Its own record lists a doubt. Its saddle is very loose, or another motion's.", "r²SCAN+rVV10": 1.01, "CCSD(T) on a cluster": 0.98, "HSE06-D3(BJ)": 0.94, "rev-vdW-DF2": 1.04, "RPBE": 1.19, "ωB97M-V on a cluster": 1.02}], "agreement": {"margin": 0.03, "all methods but RPBE and CCSD(T) on a cluster and ωB97M-V on a cluster": {"on_each_member's_sign": {"agree": 3, "disagree": 0}, "on_each_pair's_order": {"agree": 2, "disagree": 0, "too_close_to_tell": 1}}, "all methods": {"on_each_member's_sign": {"agree": 3, "disagree": 0}, "on_each_pair's_order": {"agree": 2, "disagree": 1}}, "HSE06-D3(BJ) against r²SCAN+rVV10": {"on_each_member's_sign": {"agree": 3, "disagree": 0}, "on_each_pair's_order": {"agree": 2, "disagree": 0, "too_close_to_tell": 1}, "mean_difference": 0.0133, "mean_absolute_difference_as_percent_of_the_mean_size": 7.6, "mean_absolute_difference_in_changes_between_members_as_percent_of_their_mean_size": 30.8}, "rev-vdW-DF2 against r²SCAN+rVV10": {"on_each_member's_sign": {"agree": 3, "disagree": 0}, "on_each_pair's_order": {"agree": 3, "disagree": 0}, "mean_difference": -0.02, "mean_absolute_difference_as_percent_of_the_mean_size": 5.1, "mean_absolute_difference_in_changes_between_members_as_percent_of_their_mean_size": 15.4}, "RPBE against r²SCAN+rVV10": {"on_each_member's_sign": {"agree": 3, "disagree": 0}, "on_each_pair's_order": {"agree": 3, "disagree": 0}, "mean_difference": 0.0933, "mean_absolute_difference_as_percent_of_the_mean_size": 13.5, "mean_absolute_difference_in_changes_between_members_as_percent_of_their_mean_size": 38.5}, "CCSD(T) on a cluster against r²SCAN+rVV10": {"on_each_member's_sign": {"agree": 2, "disagree": 0}, "on_each_pair's_order": {"agree": 0, "disagree": 1}, "mean_difference": 0.095, "mean_absolute_difference_as_percent_of_the_mean_size": 13.3, "mean_absolute_difference_in_changes_between_members_as_percent_of_their_mean_size": 178.6}, "ωB97M-V on a cluster against r²SCAN+rVV10": {"on_each_member's_sign": {"agree": 2, "disagree": 0}, "on_each_pair's_order": {"agree": 0, "disagree": 0, "too_close_to_tell": 1}, "mean_difference": 0.065, "mean_absolute_difference_as_percent_of_the_mean_size": 6.9, "mean_absolute_difference_in_changes_between_members_as_percent_of_their_mean_size": 78.6}}}, {"quantity": "the largest rise on the whole way from the reactants to the products, any desorption included, in eV", "methods_and_checks": [{"for": ["Si(100)-(2×1), with one H on each dimer atom"], "about": "Plane-wave PAW DFT on slabs in VASP 6.6.1, with no zero-point terms. A learned potential proposed the structures, r²SCAN+rVV10 converged them, and any other method is a single point on those. This sort of step hasn't been checked against measurements. Where 17 of our saddles' energies from the gas were set against experiments, mostly for small molecules on silicon and metals, r²SCAN+rVV10 was off by 0.38 eV on average (70% of their mean size), and too low in 16. On the same structures the error was 0.30 eV (55%) in rev-vdW-DF2, 0.28 eV (51%) in RPBE. These checks, and any counts of repeated searches, are from calculations in our DFT code, another code. On our DFT code's structures for 81 cases, VASP's barriers and energies differed from that code's by a mean 0.016 eV in r²SCAN+rVV10 (1.4% of their mean size), by 0.009 eV or less in HSE06-D3(BJ) and RPBE (under 1%), and by 0.031 eV in rev-vdW-DF2 (3%). In the 38 quickest of 64 cases that were repeated whole, r²SCAN+rVV10's values differed by a median 0.013 eV (1%). But three of those searches ended with another path or site, and had values up to fourfold, or 1.5 eV, apart. RPBE has no dispersion term, so can put a state that dispersion binds, as it does a large adsorbed molecule, far too high. The methods' agreement is therefore also counted without it. A value “on a cluster” is a hybrid's on the slab, corrected to the named method on a cluster that is cut from it, and so isn't independent of that hybrid's."}, {"for": ["hydroxylated monoclinic HfO₂(-111), with 2.3 terminal OH and 2.3 bridging OH per nm²", "hydroxylated α-Al₂O₃(0001), with 15.3 bridging OH per nm²"], "about": "Plane-wave PAW DFT on slabs in VASP 6.6.1, with no zero-point terms. A learned potential proposed the structures, r²SCAN+rVV10 converged them, and any other method is a single point on those. This sort of step missed our check against measurements. Against 4 measured apparent activation energies, of silanes with silica's OH and of water with Al–CH₃, with zero-point terms added, r²SCAN+rVV10 was off by 0.27 eV on average (31% of their mean size), and too low in 2. On the same structures the error was 0.26 eV (30%) in HSE06-D3(BJ), 0.28 eV (33%) in rev-vdW-DF2, 0.48 eV (56%) in RPBE. Of 5 differences over 0.3 eV between those cases, r²SCAN+rVV10 had the right sign in 3, and was off by 0.45 eV (55%) on average. One reference was measured in supercritical CO₂, and one is our slope through two measured rates. No barrier of a metal precursor, or on a nitride, was checked. As a rough test of energies, one molecule's ligand exchanges in r²SCAN+rVV10 released this share of a whole cycle's measured heat, which includes the film's condensation: 72% for Al₂O₃. These checks, and any counts of repeated searches, are from calculations in our DFT code, another code. On our DFT code's structures for 81 cases, VASP's barriers and energies differed from that code's by a mean 0.016 eV in r²SCAN+rVV10 (1.4% of their mean size), by 0.009 eV or less in HSE06-D3(BJ) and RPBE (under 1%), and by 0.031 eV in rev-vdW-DF2 (3%). In the 38 quickest of 64 cases that were repeated whole, r²SCAN+rVV10's values differed by a median 0.013 eV (1%). But three of those searches ended with another path or site, and had values up to fourfold, or 1.5 eV, apart. RPBE has no dispersion term, so can put a state that dispersion binds, as it does a large adsorbed molecule, far too high. The methods' agreement is therefore also counted without it."}, {"for": ["α-cristobalite SiO₂(101) with 4.9 single silanols per nm²", "β-Si₃N₄(0001) with 6.0 NH₂ and 6.0 NH per nm²"], "about": "Plane-wave PAW DFT on slabs in VASP 6.6.1, with no zero-point terms. A learned potential proposed the structures, r²SCAN+rVV10 converged them, and any other method is a single point on those. This sort of step missed our check against measurements. Against 4 measured apparent activation energies, of silanes with silica's OH and of water with Al–CH₃, with zero-point terms added, r²SCAN+rVV10 was off by 0.27 eV on average (31% of their mean size), and too low in 2. On the same structures the error was 0.26 eV (30%) in HSE06-D3(BJ), 0.28 eV (33%) in rev-vdW-DF2, 0.48 eV (56%) in RPBE. Of 5 differences over 0.3 eV between those cases, r²SCAN+rVV10 had the right sign in 3, and was off by 0.45 eV (55%) on average. One reference was measured in supercritical CO₂, and one is our slope through two measured rates. No barrier of a metal precursor, or on a nitride, was checked. As a rough test of energies, one molecule's ligand exchanges in r²SCAN+rVV10 released this share of a whole cycle's measured heat, which includes the film's condensation: 72% for Al₂O₃. These checks, and any counts of repeated searches, are from calculations in our DFT code, another code. On our DFT code's structures for 81 cases, VASP's barriers and energies differed from that code's by a mean 0.016 eV in r²SCAN+rVV10 (1.4% of their mean size), by 0.009 eV or less in HSE06-D3(BJ) and RPBE (under 1%), and by 0.031 eV in rev-vdW-DF2 (3%). In the 38 quickest of 64 cases that were repeated whole, r²SCAN+rVV10's values differed by a median 0.013 eV (1%). But three of those searches ended with another path or site, and had values up to fourfold, or 1.5 eV, apart. RPBE has no dispersion term, so can put a state that dispersion binds, as it does a large adsorbed molecule, far too high. The methods' agreement is therefore also counted without it. A value “on a cluster” is a hybrid's on the slab, corrected to the named method on a cluster that is cut from it, and so isn't independent of that hybrid's."}], "members": [{"member": "Si(100)-(2×1), with one H on each dimer atom", "note": "Its value was withheld."}, {"member": "hydroxylated monoclinic HfO₂(-111), with 2.3 terminal OH and 2.3 bridging OH per nm²", "note": "Its own record lists a doubt. In its adsorbed state a bond of the gas is already over 20% longer.", "r²SCAN+rVV10": 0.71, "HSE06-D3(BJ)": 0.71, "rev-vdW-DF2": 0.64, "RPBE": 0.47}, {"member": "hydroxylated α-Al₂O₃(0001), with 15.3 bridging OH per nm²", "r²SCAN+rVV10": 0.58, "HSE06-D3(BJ)": 0.55, "rev-vdW-DF2": 0.53, "RPBE": 0.86}, {"member": "α-cristobalite SiO₂(101) with 4.9 single silanols per nm²", "r²SCAN+rVV10": 0.87, "CCSD(T) on a cluster": 1.09, "HSE06-D3(BJ)": 0.96, "rev-vdW-DF2": 0.83, "RPBE": 1.13, "ωB97M-V on a cluster": 0.99}, {"member": "β-Si₃N₄(0001) with 6.0 NH₂ and 6.0 NH per nm²", "note": "Its own record lists a doubt. Its saddle is very loose, or another motion's.", "r²SCAN+rVV10": 1.01, "CCSD(T) on a cluster": 0.98, "HSE06-D3(BJ)": 0.94, "rev-vdW-DF2": 1.04, "RPBE": 1.23, "ωB97M-V on a cluster": 1.02}], "agreement": {"margin": 0.03, "all methods but RPBE and CCSD(T) on a cluster and ωB97M-V on a cluster": {"on_each_member's_sign": {"agree": 4, "disagree": 0}, "on_each_pair's_order": {"agree": 5, "disagree": 0, "too_close_to_tell": 1}}, "all methods": {"on_each_member's_sign": {"agree": 4, "disagree": 0}, "on_each_pair's_order": {"agree": 4, "disagree": 2}}, "HSE06-D3(BJ) against r²SCAN+rVV10": {"on_each_member's_sign": {"agree": 4, "disagree": 0}, "on_each_pair's_order": {"agree": 5, "disagree": 0, "too_close_to_tell": 1}, "mean_difference": -0.0025, "mean_absolute_difference_as_percent_of_the_mean_size": 6.0, "mean_absolute_difference_in_changes_between_members_as_percent_of_their_mean_size": 35.2}, "rev-vdW-DF2 against r²SCAN+rVV10": {"on_each_member's_sign": {"agree": 4, "disagree": 0}, "on_each_pair's_order": {"agree": 6, "disagree": 0}, "mean_difference": -0.0325, "mean_absolute_difference_as_percent_of_the_mean_size": 6.0, "mean_absolute_difference_in_changes_between_members_as_percent_of_their_mean_size": 21.4}, "RPBE against r²SCAN+rVV10": {"on_each_member's_sign": {"agree": 4, "disagree": 0}, "on_each_pair's_order": {"agree": 5, "disagree": 1}, "mean_difference": 0.13, "mean_absolute_difference_as_percent_of_the_mean_size": 31.5, "mean_absolute_difference_in_changes_between_members_as_percent_of_their_mean_size": 110.3}, "CCSD(T) on a cluster against r²SCAN+rVV10": {"on_each_member's_sign": {"agree": 2, "disagree": 0}, "on_each_pair's_order": {"agree": 0, "disagree": 1}, "mean_difference": 0.095, "mean_absolute_difference_as_percent_of_the_mean_size": 13.3, "mean_absolute_difference_in_changes_between_members_as_percent_of_their_mean_size": 178.6}, "ωB97M-V on a cluster against r²SCAN+rVV10": {"on_each_member's_sign": {"agree": 2, "disagree": 0}, "on_each_pair's_order": {"agree": 0, "disagree": 0, "too_close_to_tell": 1}, "mean_difference": 0.065, "mean_absolute_difference_as_percent_of_the_mean_size": 6.9, "mean_absolute_difference_in_changes_between_members_as_percent_of_their_mean_size": 78.6}}}, {"quantity": "the saddle's energy from the gas, in eV", "methods_and_checks": [{"for": ["Si(100)-(2×1), with one H on each dimer atom"], "about": "Plane-wave PAW DFT on slabs in VASP 6.6.1, with no zero-point terms. A learned potential proposed the structures, r²SCAN+rVV10 converged them, and any other method is a single point on those. This sort of step hasn't been checked against measurements. Where 17 of our saddles' energies from the gas were set against experiments, mostly for small molecules on silicon and metals, r²SCAN+rVV10 was off by 0.38 eV on average (70% of their mean size), and too low in 16. On the same structures the error was 0.30 eV (55%) in rev-vdW-DF2, 0.28 eV (51%) in RPBE. These checks, and any counts of repeated searches, are from calculations in our DFT code, another code. On our DFT code's structures for 81 cases, VASP's barriers and energies differed from that code's by a mean 0.016 eV in r²SCAN+rVV10 (1.4% of their mean size), by 0.009 eV or less in HSE06-D3(BJ) and RPBE (under 1%), and by 0.031 eV in rev-vdW-DF2 (3%). In the 38 quickest of 64 cases that were repeated whole, r²SCAN+rVV10's values differed by a median 0.013 eV (1%). But three of those searches ended with another path or site, and had values up to fourfold, or 1.5 eV, apart. RPBE has no dispersion term, so can put a state that dispersion binds, as it does a large adsorbed molecule, far too high. The methods' agreement is therefore also counted without it. A value “on a cluster” is a hybrid's on the slab, corrected to the named method on a cluster that is cut from it, and so isn't independent of that hybrid's."}, {"for": ["hydroxylated monoclinic HfO₂(-111), with 2.3 terminal OH and 2.3 bridging OH per nm²", "hydroxylated α-Al₂O₃(0001), with 15.3 bridging OH per nm²"], "about": "Plane-wave PAW DFT on slabs in VASP 6.6.1, with no zero-point terms. A learned potential proposed the structures, r²SCAN+rVV10 converged them, and any other method is a single point on those. This sort of step missed our check against measurements. Against 4 measured apparent activation energies, of silanes with silica's OH and of water with Al–CH₃, with zero-point terms added, r²SCAN+rVV10 was off by 0.27 eV on average (31% of their mean size), and too low in 2. On the same structures the error was 0.26 eV (30%) in HSE06-D3(BJ), 0.28 eV (33%) in rev-vdW-DF2, 0.48 eV (56%) in RPBE. Of 5 differences over 0.3 eV between those cases, r²SCAN+rVV10 had the right sign in 3, and was off by 0.45 eV (55%) on average. One reference was measured in supercritical CO₂, and one is our slope through two measured rates. No barrier of a metal precursor, or on a nitride, was checked. As a rough test of energies, one molecule's ligand exchanges in r²SCAN+rVV10 released this share of a whole cycle's measured heat, which includes the film's condensation: 72% for Al₂O₃. These checks, and any counts of repeated searches, are from calculations in our DFT code, another code. On our DFT code's structures for 81 cases, VASP's barriers and energies differed from that code's by a mean 0.016 eV in r²SCAN+rVV10 (1.4% of their mean size), by 0.009 eV or less in HSE06-D3(BJ) and RPBE (under 1%), and by 0.031 eV in rev-vdW-DF2 (3%). In the 38 quickest of 64 cases that were repeated whole, r²SCAN+rVV10's values differed by a median 0.013 eV (1%). But three of those searches ended with another path or site, and had values up to fourfold, or 1.5 eV, apart. RPBE has no dispersion term, so can put a state that dispersion binds, as it does a large adsorbed molecule, far too high. The methods' agreement is therefore also counted without it."}, {"for": ["α-cristobalite SiO₂(101) with 4.9 single silanols per nm²", "β-Si₃N₄(0001) with 6.0 NH₂ and 6.0 NH per nm²"], "about": "Plane-wave PAW DFT on slabs in VASP 6.6.1, with no zero-point terms. A learned potential proposed the structures, r²SCAN+rVV10 converged them, and any other method is a single point on those. This sort of step missed our check against measurements. Against 4 measured apparent activation energies, of silanes with silica's OH and of water with Al–CH₃, with zero-point terms added, r²SCAN+rVV10 was off by 0.27 eV on average (31% of their mean size), and too low in 2. On the same structures the error was 0.26 eV (30%) in HSE06-D3(BJ), 0.28 eV (33%) in rev-vdW-DF2, 0.48 eV (56%) in RPBE. Of 5 differences over 0.3 eV between those cases, r²SCAN+rVV10 had the right sign in 3, and was off by 0.45 eV (55%) on average. One reference was measured in supercritical CO₂, and one is our slope through two measured rates. No barrier of a metal precursor, or on a nitride, was checked. As a rough test of energies, one molecule's ligand exchanges in r²SCAN+rVV10 released this share of a whole cycle's measured heat, which includes the film's condensation: 72% for Al₂O₃. These checks, and any counts of repeated searches, are from calculations in our DFT code, another code. On our DFT code's structures for 81 cases, VASP's barriers and energies differed from that code's by a mean 0.016 eV in r²SCAN+rVV10 (1.4% of their mean size), by 0.009 eV or less in HSE06-D3(BJ) and RPBE (under 1%), and by 0.031 eV in rev-vdW-DF2 (3%). In the 38 quickest of 64 cases that were repeated whole, r²SCAN+rVV10's values differed by a median 0.013 eV (1%). But three of those searches ended with another path or site, and had values up to fourfold, or 1.5 eV, apart. RPBE has no dispersion term, so can put a state that dispersion binds, as it does a large adsorbed molecule, far too high. The methods' agreement is therefore also counted without it. A value “on a cluster” is a hybrid's on the slab, corrected to the named method on a cluster that is cut from it, and so isn't independent of that hybrid's."}], "members": [{"member": "Si(100)-(2×1), with one H on each dimer atom", "note": "Its value was withheld."}, {"member": "hydroxylated monoclinic HfO₂(-111), with 2.3 terminal OH and 2.3 bridging OH per nm²", "note": "Its own record lists a doubt. In its adsorbed state a bond of the gas is already over 20% longer.", "r²SCAN+rVV10": -0.89, "HSE06-D3(BJ)": -1.08, "rev-vdW-DF2": -0.73, "RPBE": 0.33}, {"member": "hydroxylated α-Al₂O₃(0001), with 15.3 bridging OH per nm²", "note": "Its value was withheld."}, {"member": "α-cristobalite SiO₂(101) with 4.9 single silanols per nm²", "r²SCAN+rVV10": 0.3, "CCSD(T) on a cluster": 0.47, "HSE06-D3(BJ)": 0.31, "rev-vdW-DF2": 0.31, "RPBE": 1.13, "ωB97M-V on a cluster": 0.36}, {"member": "β-Si₃N₄(0001) with 6.0 NH₂ and 6.0 NH per nm²", "note": "Its own record lists a doubt. Its saddle is very loose, or another motion's.", "r²SCAN+rVV10": -0.1, "CCSD(T) on a cluster": -0.12, "HSE06-D3(BJ)": -0.24, "rev-vdW-DF2": 0.02, "RPBE": 1.23, "ωB97M-V on a cluster": -0.11}], "agreement": {"margin": 0.03, "all methods but RPBE and CCSD(T) on a cluster and ωB97M-V on a cluster": {"on_each_member's_sign": {"agree": 2, "disagree": 0, "too_close_to_tell": 1}, "on_each_pair's_order": {"agree": 3, "disagree": 0}}, "all methods": {"on_each_member's_sign": {"agree": 1, "disagree": 2}, "on_each_pair's_order": {"agree": 2, "disagree": 1}}, "HSE06-D3(BJ) against r²SCAN+rVV10": {"on_each_member's_sign": {"agree": 3, "disagree": 0}, "on_each_pair's_order": {"agree": 3, "disagree": 0}, "mean_difference": -0.107, "mean_absolute_difference_as_percent_of_the_mean_size": 26.4, "mean_absolute_difference_in_changes_between_members_as_percent_of_their_mean_size": 16.8}, "rev-vdW-DF2 against r²SCAN+rVV10": {"on_each_member's_sign": {"agree": 2, "disagree": 0, "too_close_to_tell": 1}, "on_each_pair's_order": {"agree": 3, "disagree": 0}, "mean_difference": 0.0967, "mean_absolute_difference_as_percent_of_the_mean_size": 22.5, "mean_absolute_difference_in_changes_between_members_as_percent_of_their_mean_size": 12.6}, "RPBE against r²SCAN+rVV10": {"on_each_member's_sign": {"agree": 1, "disagree": 2}, "on_each_pair's_order": {"agree": 2, "disagree": 1}, "mean_difference": 1.13, "mean_absolute_difference_as_percent_of_the_mean_size": 262.0, "mean_absolute_difference_in_changes_between_members_as_percent_of_their_mean_size": 42.0}, "CCSD(T) on a cluster against r²SCAN+rVV10": {"on_each_member's_sign": {"agree": 2, "disagree": 0}, "on_each_pair's_order": {"agree": 1, "disagree": 0}, "mean_difference": 0.075, "mean_absolute_difference_as_percent_of_the_mean_size": 47.5, "mean_absolute_difference_in_changes_between_members_as_percent_of_their_mean_size": 47.5}, "ωB97M-V on a cluster against r²SCAN+rVV10": {"on_each_member's_sign": {"agree": 2, "disagree": 0}, "on_each_pair's_order": {"agree": 1, "disagree": 0}, "mean_difference": 0.025, "mean_absolute_difference_as_percent_of_the_mean_size": 17.5, "mean_absolute_difference_in_changes_between_members_as_percent_of_their_mean_size": 17.5}}}, {"quantity": "the adsorption energy, in eV", "methods_and_checks": [{"for": ["Si(100)-(2×1), with one H on each dimer atom"], "about": "Plane-wave PAW DFT on slabs in VASP 6.6.1, with no zero-point terms. A learned potential proposed the structures, r²SCAN+rVV10 converged them, and any other method is a single point on those. This sort of step hasn't been checked against measurements. Where 17 of our saddles' energies from the gas were set against experiments, mostly for small molecules on silicon and metals, r²SCAN+rVV10 was off by 0.38 eV on average (70% of their mean size), and too low in 16. On the same structures the error was 0.30 eV (55%) in rev-vdW-DF2, 0.28 eV (51%) in RPBE. These checks, and any counts of repeated searches, are from calculations in our DFT code, another code. On our DFT code's structures for 81 cases, VASP's barriers and energies differed from that code's by a mean 0.016 eV in r²SCAN+rVV10 (1.4% of their mean size), by 0.009 eV or less in HSE06-D3(BJ) and RPBE (under 1%), and by 0.031 eV in rev-vdW-DF2 (3%). In the 38 quickest of 64 cases that were repeated whole, r²SCAN+rVV10's values differed by a median 0.013 eV (1%). But three of those searches ended with another path or site, and had values up to fourfold, or 1.5 eV, apart. RPBE has no dispersion term, so can put a state that dispersion binds, as it does a large adsorbed molecule, far too high. The methods' agreement is therefore also counted without it. A value “on a cluster” is a hybrid's on the slab, corrected to the named method on a cluster that is cut from it, and so isn't independent of that hybrid's."}, {"for": ["hydroxylated monoclinic HfO₂(-111), with 2.3 terminal OH and 2.3 bridging OH per nm²", "hydroxylated α-Al₂O₃(0001), with 15.3 bridging OH per nm²"], "about": "Plane-wave PAW DFT on slabs in VASP 6.6.1, with no zero-point terms. A learned potential proposed the structures, r²SCAN+rVV10 converged them, and any other method is a single point on those. This sort of step missed our check against measurements. Against 4 measured apparent activation energies, of silanes with silica's OH and of water with Al–CH₃, with zero-point terms added, r²SCAN+rVV10 was off by 0.27 eV on average (31% of their mean size), and too low in 2. On the same structures the error was 0.26 eV (30%) in HSE06-D3(BJ), 0.28 eV (33%) in rev-vdW-DF2, 0.48 eV (56%) in RPBE. Of 5 differences over 0.3 eV between those cases, r²SCAN+rVV10 had the right sign in 3, and was off by 0.45 eV (55%) on average. One reference was measured in supercritical CO₂, and one is our slope through two measured rates. No barrier of a metal precursor, or on a nitride, was checked. As a rough test of energies, one molecule's ligand exchanges in r²SCAN+rVV10 released this share of a whole cycle's measured heat, which includes the film's condensation: 72% for Al₂O₃. These checks, and any counts of repeated searches, are from calculations in our DFT code, another code. On our DFT code's structures for 81 cases, VASP's barriers and energies differed from that code's by a mean 0.016 eV in r²SCAN+rVV10 (1.4% of their mean size), by 0.009 eV or less in HSE06-D3(BJ) and RPBE (under 1%), and by 0.031 eV in rev-vdW-DF2 (3%). In the 38 quickest of 64 cases that were repeated whole, r²SCAN+rVV10's values differed by a median 0.013 eV (1%). But three of those searches ended with another path or site, and had values up to fourfold, or 1.5 eV, apart. RPBE has no dispersion term, so can put a state that dispersion binds, as it does a large adsorbed molecule, far too high. The methods' agreement is therefore also counted without it."}, {"for": ["α-cristobalite SiO₂(101) with 4.9 single silanols per nm²", "β-Si₃N₄(0001) with 6.0 NH₂ and 6.0 NH per nm²"], "about": "Plane-wave PAW DFT on slabs in VASP 6.6.1, with no zero-point terms. A learned potential proposed the structures, r²SCAN+rVV10 converged them, and any other method is a single point on those. This sort of step missed our check against measurements. Against 4 measured apparent activation energies, of silanes with silica's OH and of water with Al–CH₃, with zero-point terms added, r²SCAN+rVV10 was off by 0.27 eV on average (31% of their mean size), and too low in 2. On the same structures the error was 0.26 eV (30%) in HSE06-D3(BJ), 0.28 eV (33%) in rev-vdW-DF2, 0.48 eV (56%) in RPBE. Of 5 differences over 0.3 eV between those cases, r²SCAN+rVV10 had the right sign in 3, and was off by 0.45 eV (55%) on average. One reference was measured in supercritical CO₂, and one is our slope through two measured rates. No barrier of a metal precursor, or on a nitride, was checked. As a rough test of energies, one molecule's ligand exchanges in r²SCAN+rVV10 released this share of a whole cycle's measured heat, which includes the film's condensation: 72% for Al₂O₃. These checks, and any counts of repeated searches, are from calculations in our DFT code, another code. On our DFT code's structures for 81 cases, VASP's barriers and energies differed from that code's by a mean 0.016 eV in r²SCAN+rVV10 (1.4% of their mean size), by 0.009 eV or less in HSE06-D3(BJ) and RPBE (under 1%), and by 0.031 eV in rev-vdW-DF2 (3%). In the 38 quickest of 64 cases that were repeated whole, r²SCAN+rVV10's values differed by a median 0.013 eV (1%). But three of those searches ended with another path or site, and had values up to fourfold, or 1.5 eV, apart. RPBE has no dispersion term, so can put a state that dispersion binds, as it does a large adsorbed molecule, far too high. The methods' agreement is therefore also counted without it. A value “on a cluster” is a hybrid's on the slab, corrected to the named method on a cluster that is cut from it, and so isn't independent of that hybrid's."}], "members": [{"member": "Si(100)-(2×1), with one H on each dimer atom", "note": "Its own record lists a doubt.", "r²SCAN+rVV10": -0.37, "CCSD(T) on a cluster": -0.49, "HSE06-D3(BJ)": -0.54, "rev-vdW-DF2": -0.37, "RPBE": 0.23, "ωB97M-V on a cluster": -0.49}, {"member": "hydroxylated monoclinic HfO₂(-111), with 2.3 terminal OH and 2.3 bridging OH per nm²", "note": "Its own record lists a doubt. In its adsorbed state a bond of the surface's own has already changed. In its adsorbed state a bond of the gas is already over 20% longer.", "r²SCAN+rVV10": -1.38, "HSE06-D3(BJ)": -1.6, "rev-vdW-DF2": -1.17, "RPBE": -0.15}, {"member": "hydroxylated α-Al₂O₃(0001), with 15.3 bridging OH per nm²", "r²SCAN+rVV10": -0.82, "HSE06-D3(BJ)": -0.95, "rev-vdW-DF2": -0.8, "RPBE": 0.07}, {"member": "α-cristobalite SiO₂(101) with 4.9 single silanols per nm²", "r²SCAN+rVV10": -0.57, "CCSD(T) on a cluster": -0.61, "HSE06-D3(BJ)": -0.64, "rev-vdW-DF2": -0.52, "RPBE": 0.14, "ωB97M-V on a cluster": -0.63}, {"member": "β-Si₃N₄(0001) with 6.0 NH₂ and 6.0 NH per nm²", "note": "Its own record lists a doubt.", "r²SCAN+rVV10": -1.11, "CCSD(T) on a cluster": -1.1, "HSE06-D3(BJ)": -1.18, "rev-vdW-DF2": -1.02, "RPBE": 0.05, "ωB97M-V on a cluster": -1.14}], "agreement": {"margin": 0.03, "all methods but CCSD(T) on a cluster and RPBE and ωB97M-V on a cluster": {"on_each_member's_sign": {"agree": 5, "disagree": 0}, "on_each_pair's_order": {"agree": 10, "disagree": 0}}, "all methods": {"on_each_member's_sign": {"agree": 1, "disagree": 4}, "on_each_pair's_order": {"agree": 9, "disagree": 0, "too_close_to_tell": 1}}, "HSE06-D3(BJ) against r²SCAN+rVV10": {"on_each_member's_sign": {"agree": 5, "disagree": 0}, "on_each_pair's_order": {"agree": 10, "disagree": 0}, "mean_difference": -0.132, "mean_absolute_difference_as_percent_of_the_mean_size": 15.5, "mean_absolute_difference_in_changes_between_members_as_percent_of_their_mean_size": 15.6}, "rev-vdW-DF2 against r²SCAN+rVV10": {"on_each_member's_sign": {"agree": 5, "disagree": 0}, "on_each_pair's_order": {"agree": 10, "disagree": 0}, "mean_difference": 0.074, "mean_absolute_difference_as_percent_of_the_mean_size": 8.7, "mean_absolute_difference_in_changes_between_members_as_percent_of_their_mean_size": 19.1}, "RPBE against r²SCAN+rVV10": {"on_each_member's_sign": {"agree": 1, "disagree": 4}, "on_each_pair's_order": {"agree": 9, "disagree": 0, "too_close_to_tell": 1}, "mean_difference": 0.918, "mean_absolute_difference_as_percent_of_the_mean_size": 108.0, "mean_absolute_difference_in_changes_between_members_as_percent_of_their_mean_size": 66.8}, "CCSD(T) on a cluster against r²SCAN+rVV10": {"on_each_member's_sign": {"agree": 3, "disagree": 0}, "on_each_pair's_order": {"agree": 3, "disagree": 0}, "mean_difference": -0.05, "mean_absolute_difference_as_percent_of_the_mean_size": 8.3, "mean_absolute_difference_in_changes_between_members_as_percent_of_their_mean_size": 17.6}, "ωB97M-V on a cluster against r²SCAN+rVV10": {"on_each_member's_sign": {"agree": 3, "disagree": 0}, "on_each_pair's_order": {"agree": 3, "disagree": 0}, "mean_difference": -0.07, "mean_absolute_difference_as_percent_of_the_mean_size": 10.2, "mean_absolute_difference_in_changes_between_members_as_percent_of_their_mean_size": 12.2}}}, {"quantity": "the reaction energy, in eV", "methods_and_checks": [{"for": ["Si(100)-(2×1), with one H on each dimer atom"], "about": "Plane-wave PAW DFT on slabs in VASP 6.6.1, with no zero-point terms. A learned potential proposed the structures, r²SCAN+rVV10 converged them, and any other method is a single point on those. This sort of step hasn't been checked against measurements. Where 17 of our saddles' energies from the gas were set against experiments, mostly for small molecules on silicon and metals, r²SCAN+rVV10 was off by 0.38 eV on average (70% of their mean size), and too low in 16. On the same structures the error was 0.30 eV (55%) in rev-vdW-DF2, 0.28 eV (51%) in RPBE. These checks, and any counts of repeated searches, are from calculations in our DFT code, another code. On our DFT code's structures for 81 cases, VASP's barriers and energies differed from that code's by a mean 0.016 eV in r²SCAN+rVV10 (1.4% of their mean size), by 0.009 eV or less in HSE06-D3(BJ) and RPBE (under 1%), and by 0.031 eV in rev-vdW-DF2 (3%). In the 38 quickest of 64 cases that were repeated whole, r²SCAN+rVV10's values differed by a median 0.013 eV (1%). But three of those searches ended with another path or site, and had values up to fourfold, or 1.5 eV, apart. RPBE has no dispersion term, so can put a state that dispersion binds, as it does a large adsorbed molecule, far too high. The methods' agreement is therefore also counted without it. A value “on a cluster” is a hybrid's on the slab, corrected to the named method on a cluster that is cut from it, and so isn't independent of that hybrid's."}, {"for": ["hydroxylated monoclinic HfO₂(-111), with 2.3 terminal OH and 2.3 bridging OH per nm²", "hydroxylated α-Al₂O₃(0001), with 15.3 bridging OH per nm²"], "about": "Plane-wave PAW DFT on slabs in VASP 6.6.1, with no zero-point terms. A learned potential proposed the structures, r²SCAN+rVV10 converged them, and any other method is a single point on those. This sort of step missed our check against measurements. Against 4 measured apparent activation energies, of silanes with silica's OH and of water with Al–CH₃, with zero-point terms added, r²SCAN+rVV10 was off by 0.27 eV on average (31% of their mean size), and too low in 2. On the same structures the error was 0.26 eV (30%) in HSE06-D3(BJ), 0.28 eV (33%) in rev-vdW-DF2, 0.48 eV (56%) in RPBE. Of 5 differences over 0.3 eV between those cases, r²SCAN+rVV10 had the right sign in 3, and was off by 0.45 eV (55%) on average. One reference was measured in supercritical CO₂, and one is our slope through two measured rates. No barrier of a metal precursor, or on a nitride, was checked. As a rough test of energies, one molecule's ligand exchanges in r²SCAN+rVV10 released this share of a whole cycle's measured heat, which includes the film's condensation: 72% for Al₂O₃. These checks, and any counts of repeated searches, are from calculations in our DFT code, another code. On our DFT code's structures for 81 cases, VASP's barriers and energies differed from that code's by a mean 0.016 eV in r²SCAN+rVV10 (1.4% of their mean size), by 0.009 eV or less in HSE06-D3(BJ) and RPBE (under 1%), and by 0.031 eV in rev-vdW-DF2 (3%). In the 38 quickest of 64 cases that were repeated whole, r²SCAN+rVV10's values differed by a median 0.013 eV (1%). But three of those searches ended with another path or site, and had values up to fourfold, or 1.5 eV, apart. RPBE has no dispersion term, so can put a state that dispersion binds, as it does a large adsorbed molecule, far too high. The methods' agreement is therefore also counted without it."}, {"for": ["α-cristobalite SiO₂(101) with 4.9 single silanols per nm²", "β-Si₃N₄(0001) with 6.0 NH₂ and 6.0 NH per nm²"], "about": "Plane-wave PAW DFT on slabs in VASP 6.6.1, with no zero-point terms. A learned potential proposed the structures, r²SCAN+rVV10 converged them, and any other method is a single point on those. This sort of step missed our check against measurements. Against 4 measured apparent activation energies, of silanes with silica's OH and of water with Al–CH₃, with zero-point terms added, r²SCAN+rVV10 was off by 0.27 eV on average (31% of their mean size), and too low in 2. On the same structures the error was 0.26 eV (30%) in HSE06-D3(BJ), 0.28 eV (33%) in rev-vdW-DF2, 0.48 eV (56%) in RPBE. Of 5 differences over 0.3 eV between those cases, r²SCAN+rVV10 had the right sign in 3, and was off by 0.45 eV (55%) on average. One reference was measured in supercritical CO₂, and one is our slope through two measured rates. No barrier of a metal precursor, or on a nitride, was checked. As a rough test of energies, one molecule's ligand exchanges in r²SCAN+rVV10 released this share of a whole cycle's measured heat, which includes the film's condensation: 72% for Al₂O₃. These checks, and any counts of repeated searches, are from calculations in our DFT code, another code. On our DFT code's structures for 81 cases, VASP's barriers and energies differed from that code's by a mean 0.016 eV in r²SCAN+rVV10 (1.4% of their mean size), by 0.009 eV or less in HSE06-D3(BJ) and RPBE (under 1%), and by 0.031 eV in rev-vdW-DF2 (3%). In the 38 quickest of 64 cases that were repeated whole, r²SCAN+rVV10's values differed by a median 0.013 eV (1%). But three of those searches ended with another path or site, and had values up to fourfold, or 1.5 eV, apart. RPBE has no dispersion term, so can put a state that dispersion binds, as it does a large adsorbed molecule, far too high. The methods' agreement is therefore also counted without it. A value “on a cluster” is a hybrid's on the slab, corrected to the named method on a cluster that is cut from it, and so isn't independent of that hybrid's."}], "members": [{"member": "Si(100)-(2×1), with one H on each dimer atom", "note": "Its own record lists a doubt.", "r²SCAN+rVV10": -0.18, "CCSD(T) on a cluster": -0.43, "HSE06-D3(BJ)": -0.45, "rev-vdW-DF2": -0.19, "RPBE": 0.48, "ωB97M-V on a cluster": -0.36}, {"member": "hydroxylated monoclinic HfO₂(-111), with 2.3 terminal OH and 2.3 bridging OH per nm²", "note": "Its own record lists a doubt. In RPBE another of its products lies lower. In its adsorbed state a bond of the gas is already over 20% longer.", "r²SCAN+rVV10": -0.99, "HSE06-D3(BJ)": -1.27, "rev-vdW-DF2": -0.78, "RPBE": 0.23}, {"member": "hydroxylated α-Al₂O₃(0001), with 15.3 bridging OH per nm²", "r²SCAN+rVV10": -0.31, "HSE06-D3(BJ)": -0.48, "rev-vdW-DF2": -0.3, "RPBE": 0.48}, {"member": "α-cristobalite SiO₂(101) with 4.9 single silanols per nm²", "r²SCAN+rVV10": 0.01, "HSE06-D3(BJ)": -0.09, "rev-vdW-DF2": 0.04, "RPBE": 0.39}, {"member": "β-Si₃N₄(0001) with 6.0 NH₂ and 6.0 NH per nm²", "note": "Its own record lists a doubt.", "r²SCAN+rVV10": -0.1, "CCSD(T) on a cluster": -0.33, "HSE06-D3(BJ)": -0.26, "rev-vdW-DF2": -0.05, "RPBE": 0.43, "ωB97M-V on a cluster": -0.26}], "agreement": {"margin": 0.03, "all methods but CCSD(T) on a cluster and RPBE and ωB97M-V on a cluster": {"on_each_member's_sign": {"agree": 4, "disagree": 1}, "on_each_pair's_order": {"agree": 9, "disagree": 0, "too_close_to_tell": 1}}, "all methods": {"on_each_member's_sign": {"agree": 0, "disagree": 5}, "on_each_pair's_order": {"agree": 4, "disagree": 5, "too_close_to_tell": 1}}, "HSE06-D3(BJ) against r²SCAN+rVV10": {"on_each_member's_sign": {"agree": 4, "disagree": 0, "too_close_to_tell": 1}, "on_each_pair's_order": {"agree": 9, "disagree": 0, "too_close_to_tell": 1}, "mean_difference": -0.196, "mean_absolute_difference_as_percent_of_the_mean_size": 61.6, "mean_absolute_difference_in_changes_between_members_as_percent_of_their_mean_size": 21.3}, "rev-vdW-DF2 against r²SCAN+rVV10": {"on_each_member's_sign": {"agree": 4, "disagree": 0, "too_close_to_tell": 1}, "on_each_pair's_order": {"agree": 10, "disagree": 0}, "mean_difference": 0.058, "mean_absolute_difference_as_percent_of_the_mean_size": 19.5, "mean_absolute_difference_in_changes_between_members_as_percent_of_their_mean_size": 21.7}, "RPBE against r²SCAN+rVV10": {"on_each_member's_sign": {"agree": 0, "disagree": 4, "too_close_to_tell": 1}, "on_each_pair's_order": {"agree": 4, "disagree": 5, "too_close_to_tell": 1}, "mean_difference": 0.716, "mean_absolute_difference_as_percent_of_the_mean_size": 225.2, "mean_absolute_difference_in_changes_between_members_as_percent_of_their_mean_size": 87.8}, "CCSD(T) on a cluster against r²SCAN+rVV10": {"on_each_member's_sign": {"agree": 2, "disagree": 0}, "on_each_pair's_order": {"agree": 1, "disagree": 0}, "mean_difference": -0.24, "mean_absolute_difference_as_percent_of_the_mean_size": 171.4, "mean_absolute_difference_in_changes_between_members_as_percent_of_their_mean_size": 25.0}, "ωB97M-V on a cluster against r²SCAN+rVV10": {"on_each_member's_sign": {"agree": 2, "disagree": 0}, "on_each_pair's_order": {"agree": 1, "disagree": 0}, "mean_difference": -0.17, "mean_absolute_difference_as_percent_of_the_mean_size": 121.4, "mean_absolute_difference_in_changes_between_members_as_percent_of_their_mean_size": 25.0}}}]}